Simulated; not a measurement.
{"formula": "WMoTe4", "space_group": "Cmm2", "property": "orbital make-up of the electronic states", "method": {"name": "r²SCAN+rVV10, with Löwdin's projections of the states", "program": "our DFT code", "known_error": "In our tests on 61 crystals, our DFT code and VASP agreed within 0.05 eV on a centre and 1 point on a share nine times in ten, but another choice of orbitals often changes a share by 10 to 60% of itself, and typically moves a centre by 0.1 eV, or by 0.3 for an early metal's d and 0.7 for a metal's p."}, "notes": ["Our DFT code projects the states on free atoms' orbitals, made orthogonal by Löwdin's method, and our own script averages over energy, so counts and shares are approximate.", "A shell's centre is the mean energy of the middle 80% of its filled states, over all its element's atoms, and its marks are the means around their 10% and 90% points. Its count includes its share of the bonds, so a formally empty shell has one too.", "Energies are from the valence-band top, and states are counted down to −17 eV. A shell may have gaps between its marks, so its centre is a mean and needn't be a level. Weight in a distant band can pull a mark far out, and the centre too.", "The shares of the highest filled and the lowest empty state are means over any states that are degenerate with them. Those within 0.3 eV can differ, since a flatter band nearby can outweigh that state.", "The rest of the states lies in shells that aren't named, such as most elements' outer s, or in no orbital, as between the atoms. Most metals' empty p shells aren't projected on, so their neighbours' counts and shares take in part of that weight.", "These states are calculated without spin–orbit coupling, which would split Te 5p and W 5d.", "The remaining notes are on the crystal's structure and ground state.", "Without spin–orbit coupling, a narrow gap in r²SCAN+rVV10 of a compound of Sb, Te, Hg or Tl can be too wide as well as too narrow.", "With spin–orbit coupling a gap in r²SCAN+rVV10 is usually too narrow, so it needn't be nearer the real one than the gap without."], "caution": "The crystal's structure or ground state is in some doubt; see the notes after the results.", "structure": {"cell": {"a": 3.553, "b": 14.522, "c": 6.121}, "sites": [["W", "2a", 0, 0, 0], ["Mo", "2b", 0, 0.5, 0.4983], ["Te", "4e", 0, 0.1238, 0.3332], ["Te", "4e", 0, 0.3766, 0.8327]], "relaxed_in": "r²SCAN+rVV10", "starting_structure": "a calculated one from the Open Quantum Materials Database"}, "values": {"filled_shells": {"W 5d": {"electrons_per_atom": 5.2, "centre_eV": -2.4, "lower_mark_eV": -6.5, "upper_mark_eV": -0.5}, "Mo 4d": {"electrons_per_atom": 5.5, "centre_eV": -2.22, "lower_mark_eV": -6.1, "upper_mark_eV": -0.5}, "Te 5s": {"electrons_per_atom": 1.8, "centre_eV": -11.31, "lower_mark_eV": -12.5, "upper_mark_eV": -6.8}, "Te 5p": {"electrons_per_atom": 4.1, "centre_eV": -3.09, "lower_mark_eV": -5.3, "upper_mark_eV": -1.0}}, "shares_within_0.3_eV_of_the_valence_band_top_percent": {"Mo 4d": 37, "W 5d": 34, "Te 5p": 24, "Te 5s": 2, "the rest": 3}, "shares_within_0.3_eV_of_the_conduction_band_bottom_percent": {"Mo 4d": 43, "W 5d": 25, "Te 5p": 23, "Te 5s": 2, "the rest": 7}, "shares_of_the_highest_filled_state_percent": {"Mo 4d": 40, "W 5d": 31, "Te 5p": 21, "Te 5s": 5, "the rest": 3}, "shares_of_the_lowest_empty_state_percent": {"Mo 4d": 42, "Te 5p": 32, "W 5d": 17, "Te 5s": 3, "the rest": 6}}, "ground_state": {"method": "r²SCAN+rVV10", "program": "our DFT code", "energy_above_hull_meV_per_atom": 25, "magnetic_order": "none"}, "notes_on_the_results": {"notes": ["The remaining notes are on the crystal's structure and ground state.", "Another structure of this formula, one from Alexandria in space group Cm, lies 16 meV per atom below the crystal."]}, "run_times": {"this_property": ["Our DFT code, r²SCAN+rVV10 single point with density of states (6 atoms, 196 k-points, 2,304-point k-mesh for the density of states): 33 s on 16 vCPUs (AMD EPYC)."]}}